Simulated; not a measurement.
{"formula": "NaCuScCl6", "space_group": "C2", "property": "Bader charges", "method": {"name": "r²SCAN+U (U = 3 eV on Cu), with Bader's analysis of the density", "program": "our DFT code", "known_error": "In our tests on over 100 crystals, our DFT code's and VASP's mean charges of an element differed by 0.01 e in the median, and by about 0.3 e at most, in perchlorates, where our DFT code's match a calculation with all the electrons."}, "notes": ["Sites are numbered by element in the order of the structure's list, and are given only where an element's atoms differ by 0.05 e or more.", "A Bader charge is not an oxidation state: in a salt it's usually smaller, and in an alloy it also counts how the atoms share the space.", "Our own script averages the atoms' charges, and gives any maximum of the density on a bond between two like atoms of a non-metal or metalloid to those atoms.", "The remaining notes are on the crystal's structure and ground state.", "In our tests on five chlorides and bromides, the gap in r²SCAN with a U was up to 1.5 eV too narrow.", "r²SCAN+U can choose the wrong magnetic order, or give one to a crystal that really has none.", "With a U, an order of the d orbitals can distort a crystal far more than it really does."], "caution": "The crystal's structure or ground state is in some doubt; see the notes after the results.", "values": {"mean_charges_e": {"Na": 0.9, "Cu": 1.05, "Sc": 2.02, "Cl": -0.66}, "charges_of_unlike_sites_e": {"Cl1": -0.64, "Cl2": -0.71, "Cl3": -0.65}, "mean_basin_volumes_Å3": {"Na": 9.9, "Cu": 10.7, "Sc": 9.7, "Cl": 30.8}}, "structure": {"cell": {"a": 6.579, "b": 10.613, "c": 6.193, "beta": 93.37}, "sites": [["Na", "2a", 0, 0, 0], ["Cu", "2b", 0, 0.3277, 0.5], ["Sc", "2b", 0, 0.6706, 0.5], ["Cl", "4c", 0.1309, 0.4857, 0.7274], ["Cl", "4c", 0.1704, 0.8147, 0.7509], ["Cl", "4c", 0.1763, 0.1745, 0.7053]], "relaxed_in": "r²SCAN+U (U = 3 eV on Cu)", "starting_structure": "a calculated one from the Alexandria database"}, "ground_state": {"method": "r²SCAN+U", "program": "our DFT code", "energy_above_hull_meV_per_atom": 23, "magnetic_order": "antiferromagnetic", "kind_of_order_is_decided_in_this_method": false}, "notes_on_the_results": {"notes": ["The remaining notes are on the crystal's structure and ground state.", "The crystal's relaxation began in space group P312 with 9 atoms in the primitive cell, and didn't keep that symmetry.", "The magnetic order is undecided, since the lowest states are too close to rank with confidence.", "The gap depends on the order: in r²SCAN+U and on the same k-points, another state, with a net moment of 1.0 μB per formula unit, has a gap that is 0.12 eV narrower."]}, "run_times": {"this_property": ["Our DFT code, r²SCAN+U single point with Bader charges (18 atoms, 96 k-points, spin-polarised): 49 s on 16 vCPUs (Intel Xeon)."]}}